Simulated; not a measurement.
{"formula": "NaAgInCl6", "space_group": "P312", "property": "magnetic ground state among collinear orders", "method": {"name": "r²SCAN+rVV10", "program": "dft", "known_error": "On oxides and halides that come out as metals without a U in our tests, it told rightly whether a magnet has a net moment or is an antiferromagnet in 25 of 44, and gave moments to 32 of 38 that have no magnetic order. Its competing phases and elements may have used any of our builds. Put on one zero, their energies agreed within 0.13 meV per atom in nine of ten, but about one magnetic run in fifty ended in another state."}, "notes": ["The moments are spins alone, and a site's is that within a sphere whose radius is about 0.4 of its atom's shortest bond.", "Without a U, r²SCAN+rVV10 can turn an insulating oxide or halide with moments into a metal.", "r²SCAN+rVV10 can give a metal moments that are too large, or that the real one lacks, and can choose the wrong order."], "caution": "Some of these results are doubtful; see the notes after them.", "structure": {"cell": {"a": 6.527, "c": 5.975}, "sites": [["Na", "1a", 0, 0, 0], ["Ag", "1d", "1/3", "2/3", 0.5], ["In", "1f", "2/3", "1/3", 0.5], ["Cl", "6l", 0.3589, 0.0077, 0.2576]], "relaxed_in": "r²SCAN+rVV10", "starting_structure": "a calculated one from the Alexandria database"}, "values": {"magnetic_order": "ferromagnetic", "kind_of_order_is_decided_in_this_method": true, "net_moment_μB_per_formula_unit": 1.0, "magnetisation_T": 0.053, "site_moments_μB": {"Ag": 0.38, "Cl": 0.09}, "spin_polarisation_at_fermi_level_percent": -100, "whole_band_gap_of_the_insulating_spin_eV": 3.37, "list_of_orders": [{"order": "parallel spins", "energy_meV_per_magnetic_atom": 0}, {"order": "spins opposed in none of the Ag–Ag pairs at 5.97 Å and 1/3 at 6.53 Å", "energy_meV_per_magnetic_atom": 9.3}, {"order": "spins opposed in all of the Ag–Ag pairs at 5.97 Å and 2/3 at 6.53 Å", "energy_meV_per_magnetic_atom": 13.4}, {"order": "spins opposed in none of the Ag–Ag pairs at 5.97 Å and 2/3 at 6.53 Å", "energy_meV_per_magnetic_atom": 24}]}, "ground_state": {"method": "r²SCAN+rVV10", "program": "dft", "energy_above_hull_meV_per_atom": 33}, "notes_on_the_results": {"notes": ["By their coarse meshes of k-points, the list's energies can be several meV off.", "The polarisation is averaged over about 0.1 eV, and is negative since it favours the minority spin.", "This is the lowest state found from eight collinear starts. The list's distances and energies, per Ag, are from rougher runs with fewer k-points, on the structure relaxed from parallel spins. With the full k-points, and relaxed only where that promised a gain, the best other state of short period (spins opposed in all of the pairs at 5.97 Å and 2/3 at 6.53 Å) lies 12.7 meV per Ag higher. An order that turns over less often, as with two layers up and two down, or unevenly, as with one spin in four, lies closer to parallel spins, at +9.8 meV per Ag with the full k-points, but isn't counted as the best other state. The list leaves out further states, from +26 up.", "The Ag ions lie on a symmetry axis and, by a rough count from the net moment, may have their d level partly filled. Uniform strains that split it led to no clearly lower state, but no run started from a Jahn–Teller distortion that alternates from ion to ion. So r²SCAN+rVV10 could have missed a gap that needs such a distortion, or an order of the orbitals or charges.", "It is a half-metal, with its gap in the majority spin."]}}